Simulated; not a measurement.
{"formula": "Pd2Pt3Ga8", "space_group": "Cmmm", "property": "plasma frequency and Fermi velocity", "method": {"name": "r²SCAN", "program": "The DFT code and BoltzTraP2 26.3.1", "known_error": "In our tests on 28 metals, its plasma frequencies missed the measured ones by 13% in the median and were mostly too high, most of all in the magnets Fe and FeSn, at 1.7 and 2.6 times the measured."}, "notes": ["BoltzTraP2 interpolated the bands from 1129 irreducible k-points. The sums over the Fermi surface are at 300 K, without spin–orbit coupling. The plasma frequency is Drude's, unscreened. All electrons are taken to have one mean free path λ, which isn't calculated. Correlations that make electrons heavier are left out."], "structure": {"cell": {"a": 8.436, "b": 11.965, "c": 4.262}, "sites": [["Pd", "4i", 0, 0.2467, 0], ["Pt", "2a", 0, 0, 0], ["Pt", "4h", 0.2474, 0, 0.5], ["Ga", "4j", 0, 0.1353, 0.5], ["Ga", "4j", 0, 0.3753, 0.5], ["Ga", "8p", 0.2366, 0.3723, 0]], "relaxed_in": "r²SCAN", "starting_structure": "a calculated one from the Alexandria database"}, "values": {"plasma_frequency_eV": 5.12, "rms_fermi_velocity_1e5_m_per_s": 6.75, "resistivity_times_mean_free_path_1e-16_ohm_m2": 14.0, "lowest_plasma_frequency_eV": 4.95, "highest_plasma_frequency_eV": 5.44, "resistivity_times_mean_free_path_along_best_axis_1e-16_ohm_m2": 12.5, "resistivity_times_mean_free_path_along_worst_axis_1e-16_ohm_m2": 15.7}, "ground_state": {"method": "r²SCAN", "program": "dft", "energy_above_hull_meV_per_atom": 101, "magnetic_order": "none"}, "notes_on_the_results": {"notes": ["The plasma frequency is 5.44 eV along c, 4.95 along b and 4.95 along a, with a root mean square of 5.12. On their own k-mesh, these sums have 0.36 states per eV and atom at the Fermi level.", "The resistivity times λ is 12.5 × 10⁻¹⁶ Ω m² along c, 14.3 along b and 15.7 along a, with a harmonic mean of 14.0."]}, "run_times": {"this_property": ["r²SCAN single point with band energies, 7 runs (13 atoms, 224 k-points): from 16 s (bands at 64 k-points) to 66 s (bands at 1,129 k-points) on 16 vCPUs (Intel Xeon), summing to 4.5 min.", "BoltzTraP2, band interpolation and Boltzmann transport, 4 runs (13 atoms, 7 bands): from 7 s (64 irreducible k-points) to 12 s (1,129 irreducible k-points) on 4 vCPUs (AMD EPYC), summing to 35 s.", "Together these used 74 vCPU-minutes."]}}